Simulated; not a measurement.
{"formula": "AgMg2InTe4", "space_group": "I-42m", "property": "self-trapping of a carrier as a small polaron", "of": {"carrier": "hole"}, "method": {"name": "r²SCAN+rVV10 supercell at one k-point, searched from several distortions in PBEsol, with the carrier's self-interaction avoided by taking its energy from an orbital of the distorted, neutral cell and its forces from a run with a twentieth of it", "program": "VASP 6.6.1, with our DFT code for the permittivities", "known_error": "In 34 cases in oxides and halides, of which only three were free holes, it agreed with measurement on whether a carrier traps itself."}, "notes": ["A starting distortion around a single atom was calculated for Te and Ag, and for no other element.", "The values leave out spin–orbit coupling.", "The remaining notes are on the crystal's structure and ground state.", "r²SCAN+rVV10 puts Cu's and Ag's filled d levels too high, so such a compound's gap is typically 0.6 to 1.1 eV too narrow, and can close.", "With spin–orbit coupling a gap in r²SCAN+rVV10 is usually too narrow, so it needn't be nearer the real one than the gap without."], "structure": {"cell": {"a": 6.484, "c": 12.718}, "sites": [["Ag", "2a", 0, 0, 0], ["Mg", "4d", 0, 0.5, 0.25], ["In", "2b", 0, 0, 0.5], ["Te", "8i", 0.2496, 0.2496, 0.1259]], "relaxed_in": "r²SCAN+rVV10", "starting_structure": "a calculated one from the Alexandria database"}, "values": {"trapping_energy_eV": 0.0}, "ground_state": {"method": "r²SCAN+rVV10", "program": "our DFT code", "energy_above_hull_meV_per_atom": 9, "magnetic_order": "none"}, "notes_on_the_results": {"notes": ["The supercell has 48 atoms, and its images lie 12.1 Å apart. In that cell, at one mean-value k-point, away from Γ, VASP relaxed five starting distortions with PBEsol, in which none bound the hole, and then the likeliest of them with r²SCAN+rVV10. In r²SCAN+rVV10, at that k-point, the undistorted cell's highest filled orbital is 71% on Te and 24% on Ag, counting only what lies within spheres about the atoms.", "No self-trapped hole was found. From the likeliest starting structure it spread too far to count as localised in both functionals, even when the forces that it exerts on the atoms were artificially increased. So the trapping energy is given as 0. A large polaron, wider than the cell, isn't ruled out."]}, "run_times": {"this_property": ["Our DFT code, r²SCAN single point, 2 runs (8 atoms): 8 s (32 k-points) and 9 s (147 k-points) on 4 vCPUs.", "Our DFT code, r²SCAN single point with band energies, 2 runs (8 atoms, 32 k-points): 5 s (bands at 3 k-points) and 9 s (bands at 39 k-points) on 4 vCPUs.", "Our DFT code, r²SCAN DFPT Γ-point phonons, permittivity and Born charges with their ground state (8 atoms, 75 k-points, 7×7×7 k-mesh for the density and further k-points of its own for the field's response): 67 s on 16 vCPUs (AMD EPYC).", "pydefect, finite-size charge corrections: 3 s on 4 vCPUs (AMD EPYC)."]}}